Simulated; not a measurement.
{"material": "amorphous SiO₂/largely crystalline HfO₂ with an oxide layer of 75% Ta and 25% Mg", "family": "dipole layers between amorphous silica and largely crystalline hafnia", "design": {"dopant": "Mg", "codopant": "Ta", "share": 75}, "added_cations_1e14_per_cm2": {"Mg": 1.81, "Ta": 5.44}, "method": "Learned potentials made this structure. NEP89 quenched the two films, and PET-MAD relaxed them, and then, with every mass set to 25 u, melted the middle of the stack at 5000 K, held it at 3200 K for 4.5 ps, cooled it to 1400 K in 9 ps and then to 100 K, and relaxed it. r²SCAN at 500 eV (PAW, Γ point, dipole correction) then relaxed it for up to 12 steps, towards 0.12 eV/Å. Atoms tagged 0 stayed where the potentials put them, and those tagged 2 moved as one body. The undoped stacks' and crystalline oxides' values were calculated beforehand in the DFT code, with the same PAW files. A threshold shift is the vacuum step of a blank, which is the same stack with a layer of HfO₂, less this stack's.", "check_against_measurements": "This method missed its check: for six elements, differences between mean shifts were 0.32 V off, where 0.25 was allowed and predicting no change gives 0.44. That supports a large change's direction, and not its size. The other quantities are unchecked.", "limits": "There is no silicon channel, gate metal or fixed charge, and the layer was put at the interface by hand. The potentials have no explicit long-range electrostatics. PET-MAD's energies favour large dipoles more than r²SCAN's do, so it probably exaggerates differences between layers. The slab's free faces can set its gap. The melt's height is fixed by an assumed volume for each oxide, which the added thickness mostly repeats.", "note": "This is one small glass. Its step scatters from glass to glass by 0.6 to 1.2 V, depending on the layer, so only the mean of many is a prediction. A state's shares are as the DFT code divides it among the atoms, and another division would give other shares.", "zero_of_the_shifts": "The blank only adds HfO₂ to HfO₂, which should shift nothing, yet its vacuum step lies 0.26 ± 0.05 V from that of the stack with no layer, for an unknown cause. So the zero of these shifts is unsure by about that much, and those from the blank were mostly more negative than the measured ones. This layer's mean shift is negative from the blank and positive from the stack with no layer, so the calculation doesn't show which way it moves a threshold.", "threshold_shift_of_all_cells_V": {"mean": -0.148, "standard_error": 0.067, "cells": 127, "mean_from_the_stack_with_no_layer": 0.116}, "r2SCAN": {"vacuum_step_hafnia_less_silica_eV": -1.675, "slab_gap_eV": 3.912, "highest_filled_state_shares": {"Si": 0.03, "O": 0.94, "Hf": 0.01, "Ta": 0.0, "Mg": 0.01}, "lowest_empty_state_shares": {"Si": 0.0, "O": 0.34, "Hf": 0.11, "Ta": 0.55, "Mg": 0.0}, "threshold_shift_V": 0.195, "largest_force_left_eV_per_angstrom": 0.92, "dopants": {"Mg": {"effective_coordination_number": 4.45, "oxygen_bond_angstrom": 2.012, "share_of_its_oxygens_on_Si": 0.3, "share_of_its_oxygens_on_Hf": 0.7}, "Ta": {"effective_coordination_number": 5.16, "oxygen_bond_angstrom": 1.941, "share_of_its_oxygens_on_Si": 0.16, "share_of_its_oxygens_on_Hf": 0.81}}, "Si_O_Si_bridges": 43, "oxygens_on_one_Si": 10, "O_O_bonds": 0}, "structure_from_the_learned_potentials": {"cell_angstrom": [10.5, 10.5, 29.0], "elements": "Si O Si O O O O O O Si O O Si O O O Si O O O Si O O O Si O O O O O Si O Si Si Si Si Si Si O O O O O Si Si O O O Si O O Si O Si Si O O Si O Si O O O O Si O O O O O Si O O Hf O O O O O O O O Hf Hf O Hf O O Hf O O O O O O O O O Hf Hf Hf Hf Hf Hf Hf O Hf O O O O O Hf Hf Hf Hf O O O Hf O O O Hf O O O Hf O O O O O Hf Hf O O O O Hf O Hf O O O O O Ta Ta O O O O O O O Ta Mg O O O O Ta O Mg O Ta Ta O", "tags": "0010100110000100011111110000010100001110001101101101011001100100011011102112212211121121212121122212121112211112112122112222112222121221121212211111111111111111111111111", "positions_angstrom": [[4.132, 8.754, 5.774], [2.688, 8.373, 5.073], [0.124, 2.049, 11.112], [7.721, 10.191, 6.136], [8.293, 9.156, 11.582], [3.812, 10.216, 6.382], [1.936, 1.716, 5.893], [3.86, 3.2, 9.883], [3.743, 9.029, 12.174], [5.612, 3.394, 6.486], [0.353, 2.418, 7.983], [10.269, 0.332, 6.489], [8.254, 7.881, 8.31], [9.509, 2.814, 10.16], [8.756, 3.938, 7.745], [3.432, 5.638, 8.193], [9.342, 2.672, 8.576], [0.793, 5.114, 12.158], [1.336, 10.074, 14.481], [6.215, 2.534, 10.695], [3.488, 7.661, 11.365], [5.842, 4.997, 10.388], [10.395, 1.25, 19.552], [1.353, 6.273, 9.76], [0.407, 1.832, 6.444], [3.043, 1.366, 8.162], [9.001, 9.326, 8.293], [4.945, 4.82, 6.063], [0.233, 7.231, 5.394], [10.318, 0.43, 11.282], [9.237, 6.753, 5.833], [3.46, 7.821, 9.761], [8.638, 3.799, 6.118], [2.546, 6.866, 8.818], [3.883, 5.871, 6.638], [1.753, 7.31, 5.92], [8.981, 0.019, 12.115], [6.532, 1.666, 12.026], [3.487, 0.738, 10.822], [9.83, 2.774, 5.617], [2.514, 5.866, 5.742], [5.71, 3.415, 8.091], [9.87, 5.227, 14.791], [1.113, 10.33, 16.012], [7.04, 8.724, 5.917], [6.141, 2.168, 13.542], [2.514, 10.262, 18.724], [8.46, 1.379, 8.098], [5.43, 3.566, 9.715], [1.516, 2.212, 10.322], [4.424, 7.41, 6.663], [8.33, 7.581, 11.264], [5.634, 8.903, 5.112], [5.915, 5.724, 11.863], [0.805, 6.416, 11.294], [9.16, 6.843, 7.456], [8.917, 5.226, 5.405], [2.965, 1.857, 9.743], [7.891, 7.329, 9.735], [3.354, 1.25, 6.594], [6.888, 8.104, 7.438], [9.867, 7.13, 11.404], [7.098, 3.296, 5.821], [4.581, 2.198, 6.082], [8.854, 0.055, 7.248], [1.857, 1.135, 16.655], [6.706, 2.187, 16.074], [1.863, 7.658, 7.54], [7.215, 6.708, 12.047], [4.533, 6.594, 11.892], [4.211, 0.091, 12.116], [8.114, 7.74, 5.17], [9.209, 1.537, 23.873], [9.455, 3.072, 19.761], [8.007, 5.13, 20.217], [6.4, 1.534, 23.923], [9.21, 5.039, 23.871], [8.179, 8.41, 20.255], [1.47, 3.286, 22.112], [3.966, 8.535, 23.874], [0.511, 2.864, 15.311], [9.084, 7.796, 14.597], [5.811, 3.934, 14.955], [0.004, 10.284, 23.5], [0.751, 6.71, 18.656], [4.225, 3.331, 19.725], [3.96, 1.542, 23.869], [2.878, 3.282, 18.211], [7.838, 1.536, 22.4], [8.034, 1.547, 20.358], [4.002, 6.785, 21.914], [1.546, 8.905, 16.842], [9.216, 8.538, 23.874], [5.374, 1.522, 19.562], [5.313, 8.935, 19.352], [3.958, 5.039, 23.875], [6.399, 5.035, 23.924], [3.995, 3.293, 21.914], [2.33, 3.171, 16.061], [5.254, 6.786, 23.5], [8.679, 6.275, 15.952], [2.589, 5.037, 22.398], [6.161, 8.87, 17.396], [8.985, 10.3, 19.776], [6.892, 5.023, 18.465], [6.72, 3.286, 22.11], [0.007, 6.786, 23.496], [4.53, 5.288, 15.685], [7.946, 8.17, 16.757], [0.052, 8.887, 19.47], [3.216, 7.073, 18.23], [9.246, 3.285, 21.916], [4.557, 6.993, 19.756], [4.093, 10.467, 19.872], [7.837, 5.036, 22.4], [5.285, 0.885, 15.126], [9.249, 10.284, 21.916], [1.151, 5.037, 23.921], [5.79, 0.224, 11.847], [9.439, 6.727, 19.769], [1.15, 1.535, 23.927], [6.407, 8.538, 23.926], [6.724, 10.285, 22.108], [5.25, 3.286, 23.498], [2.015, 5.219, 16.835], [2.567, 7.204, 14.702], [6.725, 6.787, 22.113], [5.257, 10.284, 23.498], [1.474, 10.286, 22.112], [4.0, 10.283, 21.917], [2.926, 8.422, 20.319], [9.25, 6.788, 21.914], [5.225, 0.367, 17.181], [2.593, 8.537, 22.4], [2.586, 1.537, 22.401], [2.896, 1.687, 20.322], [2.766, 4.964, 20.179], [1.476, 6.788, 22.106], [0.426, 3.359, 18.272], [0.0, 3.285, 23.5], [7.606, 0.063, 18.214], [7.842, 8.536, 22.401], [1.157, 8.535, 23.923], [5.563, 3.475, 18.079], [4.695, 8.134, 16.277], [5.941, 4.786, 13.163], [9.108, 10.364, 13.708], [1.486, 4.86, 18.723], [3.433, 6.676, 16.168], [8.033, 3.11, 18.306], [4.234, 2.62, 15.464], [0.095, 2.648, 12.592], [1.94, 7.472, 11.92], [0.034, 4.916, 20.112], [2.335, 4.216, 14.284], [6.043, 6.86, 18.275], [6.614, 1.75, 17.948], [2.161, 8.688, 13.6], [5.327, 5.104, 19.942], [8.082, 1.334, 11.917], [8.783, 5.99, 17.966], [9.972, 10.297, 16.364], [8.646, 9.452, 15.292], [6.778, 9.936, 15.298], [1.61, 1.573, 18.641], [3.96, 0.462, 13.662], [0.545, 4.05, 13.842], [1.726, 8.493, 18.68], [7.13, 5.049, 16.088]]}, "structure_after_r2SCAN": {"cell_angstrom": [10.5, 10.5, 29.0], "elements": "Si O Si O O O O O O Si O O Si O O O Si O O O Si O O O Si O O O O O Si O Si Si Si Si Si Si O O O O O Si Si O O O Si O O Si O Si Si O O Si O Si O O O O Si O O O O O Si O O Hf O O O O O O O O Hf Hf O Hf O O Hf O O O O O O O O O Hf Hf Hf Hf Hf Hf Hf O Hf O O O O O Hf Hf Hf Hf O O O Hf O O O Hf O O O Hf O O O O O Hf Hf O O O O Hf O Hf O O O O O Ta Ta O O O O O O O Ta Mg O O O O Ta O Mg O Ta Ta O", "tags": "0010100110000100011111110000010100001110001101101101011001100100011011102112212211121121212121122212121112211112112122112222112222121221121212211111111111111111111111111", "positions_angstrom": [[4.132, 8.754, 5.774], [2.688, 8.373, 5.073], [0.133, 1.972, 11.022], [7.721, 10.191, 6.136], [8.548, 8.921, 11.66], [3.812, 10.216, 6.382], [1.936, 1.716, 5.893], [3.85, 3.196, 9.882], [3.551, 9.004, 12.166], [5.612, 3.394, 6.486], [0.353, 2.418, 7.983], [10.269, 0.332, 6.489], [8.254, 7.881, 8.31], [9.496, 2.793, 10.16], [8.756, 3.938, 7.745], [3.432, 5.638, 8.193], [9.342, 2.672, 8.576], [1.026, 4.72, 11.742], [1.405, 10.131, 14.152], [6.198, 2.486, 10.623], [3.451, 7.583, 11.438], [5.834, 5.002, 10.302], [10.945, 1.334, 19.176], [1.266, 6.248, 9.591], [0.407, 1.832, 6.444], [3.043, 1.366, 8.162], [9.001, 9.326, 8.293], [4.945, 4.82, 6.063], [0.233, 7.231, 5.394], [10.397, 0.336, 11.097], [9.237, 6.753, 5.833], [3.439, 7.75, 9.827], [8.638, 3.799, 6.118], [2.546, 6.866, 8.818], [3.883, 5.871, 6.638], [1.753, 7.31, 5.92], [9.076, -0.096, 11.937], [6.547, 1.475, 11.83], [3.409, 0.744, 10.863], [9.83, 2.774, 5.617], [2.514, 5.866, 5.742], [5.71, 3.415, 8.091], [10.225, 5.319, 14.241], [1.489, 10.43, 15.692], [7.04, 8.724, 5.917], [6.423, 1.963, 13.394], [3.001, 10.321, 18.318], [8.46, 1.379, 8.098], [5.411, 3.551, 9.689], [1.512, 2.255, 10.274], [4.424, 7.41, 6.663], [8.403, 7.385, 11.25], [5.634, 8.903, 5.112], [5.928, 5.66, 11.795], [0.827, 6.157, 11.137], [9.16, 6.843, 7.456], [8.917, 5.226, 5.405], [2.962, 1.852, 9.742], [7.928, 7.284, 9.726], [3.354, 1.25, 6.594], [6.888, 8.104, 7.438], [9.849, 6.715, 11.431], [7.098, 3.296, 5.821], [4.581, 2.198, 6.082], [8.854, 0.055, 7.248], [2.324, 1.204, 16.259], [7.141, 2.067, 15.869], [1.863, 7.658, 7.54], [7.233, 6.625, 12.045], [4.583, 6.578, 11.936], [4.14, 0.016, 12.118], [8.114, 7.74, 5.17], [9.77, 1.611, 23.378], [10.04, 3.181, 19.297], [8.587, 5.196, 19.743], [6.962, 1.609, 23.428], [9.771, 5.113, 23.375], [8.714, 8.477, 19.765], [2.031, 3.36, 21.616], [4.527, 8.61, 23.379], [0.77, 2.981, 15.19], [9.938, 8.037, 14.458], [6.22, 3.829, 14.768], [0.566, 10.358, 23.004], [1.236, 6.796, 18.205], [4.795, 3.428, 19.287], [4.522, 1.616, 23.374], [3.443, 3.462, 17.784], [8.399, 1.611, 21.905], [8.536, 1.631, 19.78], [4.563, 6.859, 21.419], [2.031, 9.0, 16.414], [9.777, 8.612, 23.378], [5.994, 1.68, 19.314], [5.817, 8.886, 19.031], [4.519, 5.114, 23.379], [6.96, 5.109, 23.429], [4.556, 3.367, 21.419], [2.702, 3.239, 15.706], [5.816, 6.86, 23.004], [9.15, 6.333, 15.538], [3.15, 5.111, 21.903], [6.574, 8.861, 17.013], [9.55, 10.348, 19.285], [7.414, 5.091, 18.009], [7.282, 3.36, 21.615], [0.568, 6.86, 23.0], [4.932, 5.28, 15.358], [8.343, 8.125, 16.306], [0.579, 8.954, 19.05], [3.651, 7.061, 17.772], [9.808, 3.359, 21.421], [5.019, 6.979, 19.322], [4.715, 10.57, 19.257], [8.398, 5.111, 21.904], [5.552, 0.816, 15.034], [9.81, 10.359, 21.42], [1.712, 5.111, 23.426], [5.706, 0.08, 11.687], [9.969, 6.808, 19.308], [1.711, 1.609, 23.432], [6.968, 8.612, 23.43], [7.285, 10.359, 21.612], [5.811, 3.361, 23.002], [2.378, 5.287, 16.371], [2.908, 7.179, 14.331], [7.286, 6.862, 21.618], [5.818, 10.359, 23.003], [2.035, 10.361, 21.616], [4.561, 10.357, 21.422], [3.408, 8.422, 19.836], [9.811, 6.862, 21.418], [5.526, 0.319, 17.18], [3.154, 8.612, 21.905], [3.148, 1.611, 21.905], [3.472, 1.765, 19.816], [3.372, 5.139, 19.722], [2.038, 6.862, 21.61], [1.036, 3.411, 17.876], [0.562, 3.359, 23.005], [8.105, 0.023, 17.777], [8.403, 8.611, 21.906], [1.718, 8.609, 23.428], [6.125, 3.531, 17.675], [5.075, 8.207, 15.865], [6.055, 4.577, 12.96], [9.216, 10.545, 13.548], [2.045, 4.977, 18.295], [3.862, 6.712, 15.744], [8.627, 3.221, 17.836], [4.652, 2.625, 15.318], [0.014, 2.443, 12.556], [1.885, 7.219, 11.865], [0.61, 5.004, 19.671], [2.644, 3.978, 13.838], [6.477, 6.873, 17.795], [7.276, 1.811, 17.764], [1.58, 8.378, 13.505], [5.923, 5.157, 19.552], [8.028, 1.015, 11.475], [9.334, 6.032, 17.501], [10.396, 10.436, 16.258], [9.091, 9.595, 15.14], [7.123, 9.938, 15.201], [2.151, 1.642, 18.266], [4.154, 0.439, 13.678], [0.791, 3.898, 13.548], [2.241, 8.555, 18.252], [7.598, 5.086, 15.718]]}, "run_times": ["melt and quench of 2 cells with the learned potential PET-MAD, 64 runs (169 atoms): 2,224 to 4,476 s each on 4 vCPUs (AMD EPYC, Intel Xeon).", "r²SCAN relaxation, 128 runs (169 atoms): 119 to 1,225 s each on 16 vCPUs (AMD EPYC, Intel Xeon).", "HSE06 single point, 4 runs (169 atoms): 440 to 830 s each on 16 vCPUs (AMD EPYC, Intel Xeon)."]}